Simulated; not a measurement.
{"formula": "BaGaSn", "space_group": "P3m1", "property": "Bader charges", "method": {"name": "r²SCAN, with Bader's analysis of the density", "program": "our DFT code", "known_error": "In our tests on over 100 crystals, our DFT code's and VASP's mean charges of an element differed by 0.01 e in the median, and by about 0.3 e at most, in perchlorates, where our DFT code's match a calculation with all the electrons."}, "notes": ["A Bader charge is not an oxidation state: in a salt it's usually smaller, and in an alloy it also counts how the atoms share the space.", "Our own script averages the atoms' charges, and gives any maximum of the density on a bond between two like atoms of a non-metal or metalloid to those atoms.", "Electrons between the atoms, as in an electride, count as an atom's unless the density has a maximum there.", "The values leave out spin–orbit coupling."], "caution": "The crystal's structure or ground state is in some doubt; see the notes after the results.", "structure": {"cell": {"a": 4.591, "c": 5.258}, "sites": [["Ba", "1a", 0, 0, 0], ["Ga", "1b", "1/3", "2/3", 0.4231], ["Sn", "1c", "2/3", "1/3", 0.5335]], "relaxed_in": "r²SCAN", "starting_structure": "a calculated one from the Alexandria database"}, "values": {"mean_charges_e": {"Ba": 1.23, "Ga": -0.5, "Sn": -0.73}, "mean_basin_volumes_Å3": {"Ba": 30.2, "Ga": 28.3, "Sn": 37.5}}, "ground_state": {"method": "r²SCAN", "program": "our DFT code", "energy_above_hull_meV_per_atom": 9, "magnetic_order": "none"}, "notes_on_the_results": {"notes": ["The remaining notes are on the crystal's structure and ground state.", "The crystal lies 9 meV per atom above another structure of this formula, one built by analogy with a form of BaGaGe, in space group P6_3/mmc."]}, "run_times": {"this_property": ["Our DFT code, r²SCAN single point with Bader charges (3 atoms, 2,250 k-points): 46 s on 4 vCPUs (Intel Xeon)."]}}